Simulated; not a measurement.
{"formula": "Si2Se3S", "space_group": "Cm", "property": "effective masses", "method": {"name": "r²SCAN+rVV10 without spin–orbit coupling or phonons, as the bare bands' conductivity masses, averaged over each edge's carriers at 300 K", "program": "The DFT code and BoltzTraP2 26.3.1", "known_error": "In our tests against HSE06 with spin–orbit coupling, r²SCAN's mean masses were 8% off for the electrons of 12 semiconductors and 13% off for the holes of nine, which were mostly too light."}, "notes": ["A carrier's mass is the harmonic mean over directions.", "The distance to the next band is the least at one k-point, among the states within 0.1 eV of the edge.", "Coordinates of k are in the reciprocal axes of the conventional cell.", "The remaining notes are on the crystal's structure and ground state.", "The gap in r²SCAN+rVV10 is typically 20 to 30% too narrow, by our tests."], "values": {"electron_mass_mₑ": 0.78, "electron_masses_by_direction_mₑ": {"at 4° from a": 0.53, "at 4° from the normal to the ab plane": 0.65, "along b": 2.5}, "electron_density_of_states_mass_mₑ": 1.0, "effective_density_of_conduction_states_at_300_K_per_cm3": 2.5e+19, "conduction_bottom_at": "zone-boundary point k = (1, 0, 0)", "distance_to_the_next_conduction_band_eV": 1.31, "hole_mass_mₑ": 1.7, "hole_masses_by_direction_mₑ": {"along b": 1.2, "at 2° from c": 1.3, "at 2° from the normal to the bc plane": 4.9}, "hole_density_of_states_mass_mₑ": 2.8, "effective_density_of_valence_states_at_300_K_per_cm3": 1.2e+20, "valence_top_at": "near k = (0.66, 0, −0.59)", "distance_to_the_next_valence_band_eV": 0.67}, "structure": {"cell": {"a": 11.294, "b": 5.759, "c": 5.855, "beta": 121.01}, "sites": [["Si", "4b", 0, 0.2467, 0], ["Se", "2a", 0.1248, 0, 0.3472], ["Se", "2a", 0.3727, 0, 0.0863], ["Se", "2a", 0.6225, 0, 0.9012], ["S", "2a", 0.8865, 0, 0.6876]], "relaxed_in": "r²SCAN+rVV10", "starting_structure": "a calculated one from the Open Quantum Materials Database"}, "ground_state": {"method": "r²SCAN+rVV10", "program": "dft", "energy_above_hull_meV_per_atom": 17, "magnetic_order": "none"}, "run_times": {"this_property": ["r²SCAN+rVV10 single point with band energies, 2 runs (6 atoms, 60 k-points): 11 s (bands at 88 k-points) and 11 s (bands at 1 k-point) on 4 vCPUs.", "r²SCAN+rVV10 single point with band energies, 4 runs (6 atoms, 60 k-points): from 9 s (bands at 258 k-points) to 20 s (bands at 297 k-points) on 16 vCPUs, summing to 59 s.", "BoltzTraP2, band interpolation and Boltzmann transport (6 atoms, 2 bands, 603 irreducible k-points): 6 s on 4 vCPUs (Intel Xeon).", "Together these used 18 vCPU-minutes."]}}